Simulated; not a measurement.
{"property": "hyperfine couplings of a paramagnetic defect, as ESR and ENDOR would see them", "host": "θ-Al₂O₃", "formula": "Al2O3", "defect": "F on a site of O next to Mg on a site of Al", "symbol": "F_O–Mg_Al", "charge": -1, "spin_S": "1/2", "lies_on": "site 1 of O's 3 kinds (3 Al at a mean 1.83 Å in the crystal) and site 2 of Al's 2 kinds (6 O at a mean 1.93 Å in the crystal)", "method": "Every coupling is calculated by DFT, and not measured, in the plane-wave PAW program VASP 6.6.1 (a patched build), with the tensors as in Szász, Hornos, Marsman and Gali (Phys. Rev. B 88, 075202). Each is under its method's name: the screened hybrid HSE06; DD-PBE0, an unscreened hybrid with a share of 1/ε∞ = 0.332 of exact exchange (with ε∞ from r²SCAN in our DFT code); the meta-GGA r²SCAN; or the GGA PBEsol. With less exact exchange a trapped carrier tends to spread further. The cell has 190 sites, on r²SCAN's lattice from our DFT code, with the Γ point alone, a cutoff of 405 eV and the PAW files Al_GW, F, Mg_pv and O. The starting structure and the spin came from an earlier search over sites, shapes and spins, in r²SCAN and HSE06 in our DFT code. HSE06 relaxed it at that spin, aiming at forces under 0.05 eV/Å. Each method was then made self-consistent at that one structure and spin, from HSE06's orbitals. The contact term includes VASP's perturbative term for the core's polarisation at F and O, which VASP finds with a GGA's potential in every method. It leaves out the frozen core's polarisation at Al and Mg. The calculation is scalar-relativistic, with no spin–orbit coupling, and so has no g shift and no orbital term. It has no vibrations either. Nuclear spins, moments and abundances are from EasySpin's table, after Stone (IAEA INDC(NDS)-0658 and 0650).", "lab_check": "For nuclei other than transition-metal guests' own, the method passed its check against 73 measured couplings of 45 centres: HSE06's median error in a coupling's size was 7%, with 65 within 30%. DD-PBE0's was 7%, r²SCAN's 10% and PBEsol's 19%. HSE06's median error in 16 measured quadrupole couplings' sizes was 8%, and 58 of 71 centres had the point group of their source's model. Signs weren't checked, and many of the measured values were read from abstracts or from others' tables. Another 8 measured centres have no finished calculation.", "known_error": "In tests in HSE06 on a few centres, the largest coupling of the atom with the most spin changed by up to 7% in a cell twice as large (5 centres, in SiC, AlN, Si₃N₄ and HfO₂), by up to 3% with a higher cutoff and finer grids (9 centres), and by under 1% when relaxed further (10). In the first two of those tests, weaker couplings changed by up to 11% and 6%. All of those were at the Γ point. For five more centres in smaller cells of InGaZnO₄, In₂O₃ and ZnO, three of them at a mean-value point, the higher cutoff and finer grids changed none by over 4%. In narrower gaps the spin reaches further, and the errors are larger: for Se⁺ in Si, in PBEsol, 512 sites on a mesh changed the nearest Si's coupling by about 20%, and a weaker one by over a factor of two. Each PAW file was tested on a few small radicals or free ions, against all-electron X2C in PySCF in the same functional, with the coupling's operator by our own code. Each isotope below has VASP's error in a for the worst test with s-like spin, and for the worst with pure p or d spin, whose a comes from polarisation alone, where there was such a test. Those errors are percentages of the all-electron HSE06 value, and a positive one lies on the side away from zero. With p or d spin, much of r²SCAN's and PBEsol's difference from HSE06 in a is this error in the core's treatment, so b and the atoms' spins compare the functionals more fairly. The field gradients weren't tested in that way. Quadrupole couplings of B, Zn, Ga, Ge and In may be somewhat off. Searching 61 defects again, with three times the random moves, found a lower state at 7 of their 183 stable charges (4%).", "definitions": "Couplings are for H = S·A·I, with the state's whole spin S, and include the sign of the isotope's magnetic moment. The isotropic part a is the contact term. The axial part b is half of the dipolar principal value of largest size, so an axial tensor has a + 2b along its axis and a − b across it. At g = 2, 28.0 MHz splits a line by 1 mT. Vzz is the electric field gradient's principal value of largest size, and η is |Vxx − Vyy|/|Vzz|. In the methods other than HSE06, b and Vzz are from the principal values whose axes lie nearest to HSE06's. An atom's spin is the net spin, in electrons, of all the space that is nearer to it than to any other atom, so a vacancy's is shared among its neighbours. The parts by angular momentum are those within its PAW sphere, which misses much of a diffuse orbital and can take in some of a neighbour's. Places are in Å from the defect's middle. They and the axes are in the Cartesian frame of the primitive cell below. A small v is a vacancy.", "notes": ["In the search this charge was never the lowest, at any Fermi level in the gap, so it would be seen only out of equilibrium, as after light or irradiation.", "The quadrupole coupling of Al may be somewhat too small, through its PAW file."], "structure_in_HSE06": {"in_words": "One F lies on a 3-fold site of O, with 2 Al at 1.85 to 1.89 Å and 1 Mg at 2.14 Å. One Mg lies on a 6-fold site of Al, with 5 O at 1.97 to 2.16 Å and 1 F at 2.14 Å. Those two atoms are 2.14 Å apart.", "atoms_as_element_x_y_z_spin": ["F -0.17 -0.89 0.56 0.08", "Mg 0.17 0.89 -0.56 0.02", "Al 0.21 -2.20 -0.69 0.01", "Al 0.21 -0.47 2.36 0.31", "O 2.09 0.81 -0.15 0.00", "O -0.22 2.47 0.59 0.05", "O -1.75 0.80 -1.22 0.00", "O 0.30 2.39 -1.99 0.00", "O 0.31 -0.75 -1.95 0.00", "O -1.68 -2.13 -1.18 0.00", "O 2.02 -2.09 -0.23 0.00"]}, "spin_on_all_atoms_by_element": {"HSE06": {"Al": 0.55, "F": 0.08, "Mg": 0.02, "O": 0.35}, "DD-PBE0": {"Al": 0.55, "F": 0.09, "Mg": 0.02, "O": 0.34}, "r²SCAN": {"Al": 0.54, "F": 0.08, "Mg": 0.02, "O": 0.36}, "PBEsol": {"Al": 0.52, "F": 0.07, "Mg": 0.02, "O": 0.39}}, "isotopes": {"¹⁹F": {"I": "1/2", "γ/2π_MHz/T": 40.078, "natural_abundance_percent": 100.0, "tests_on_radicals": {"with s-like spin": {"all_electron_a_in_HSE06_MHz": 999, "VASP's_error_percent": {"HSE06": -1, "r²SCAN": 7, "PBEsol": 0}}, "with pure p spin": {"all_electron_a_in_HSE06_MHz": 153, "VASP's_error_percent": {"HSE06": 32, "r²SCAN": 205, "PBEsol": 59}}, "VASP's_error_in_b_in_HSE06_percent": 1}}, "²⁵Mg": {"I": "5/2", "γ/2π_MHz/T": -2.608, "Q_barn": 0.199, "natural_abundance_percent": 10.0, "tests_on_radicals": {"with s-like spin": {"all_electron_a_in_HSE06_MHz": -177, "VASP's_error_percent": {"HSE06": 0, "r²SCAN": -6, "PBEsol": 0}}, "VASP's_error_in_b_in_HSE06_percent": 1}}, "²⁷Al": {"I": "5/2", "γ/2π_MHz/T": 11.103, "Q_barn": 0.1466, "natural_abundance_percent": 100.0, "tests_on_radicals": {"with s-like spin": {"all_electron_a_in_HSE06_MHz": 640, "VASP's_error_percent": {"HSE06": -1, "r²SCAN": -5, "PBEsol": 0}}, "with pure p spin": {"all_electron_a_in_HSE06_MHz": -118, "VASP's_error_percent": {"HSE06": 4, "r²SCAN": 11, "PBEsol": -4}}, "VASP's_error_in_b_in_HSE06_percent": 0}}, "¹⁷O": {"I": "5/2", "γ/2π_MHz/T": -5.774, "Q_barn": -0.0256, "natural_abundance_percent": 0.038, "tests_on_radicals": {"with s-like spin": {"all_electron_a_in_HSE06_MHz": -275, "VASP's_error_percent": {"HSE06": 3, "r²SCAN": 15, "PBEsol": 6}}, "with pure p spin": {"all_electron_a_in_HSE06_MHz": -58.8, "VASP's_error_percent": {"HSE06": 5, "r²SCAN": 69, "PBEsol": 19}}, "VASP's_error_in_b_in_HSE06_percent": 2}}}, "about_the_shells": "No symmetry was imposed on the runs. The approximate point group has those of the crystal's operations that keep the nearby atoms within 0.07 Å (0.2 Å in a flexible network, if its bonds match), and the main spins and their couplings within 15%, in HSE06 or on a mesh if one was run. Spins and tensors are averaged over it, since the supercell and its k-point often have less symmetry than the defect. Where they split like nuclei by more than that, the group found is too low. A shell is the nuclei of one element that lie about as far from the defect's middle and whose principal values match within about 5% of the largest, by symmetry or by chance. Its values are their mean, and its place, neighbours and axis are those of one of them. Only the defect's own atoms, those with the most spin and the most strongly coupled are given, and none that lies nearly as close to the defect's image in the next cell. The values are for one frozen structure, whose spin can be gathered on fewer atoms than ESR finds. A real centre that hops or tunnels between like distortions shows their average, and one on another of the host's sites may differ.", "approximate_point_group": "C1", "shells": [{"nucleus": "¹⁹F", "count": 1, "role": "the defect's own", "place_Å": "-0.17 -0.89 0.56", "from_the_nearest_atom_with_the_most_spin_Å": 1.89, "neighbours": "2 Al at 1.85 to 1.89 Å and 1 Mg at 2.14 Å", "spin_on_each_atom": {"HSE06": 0.084, "DD-PBE0": 0.085, "r²SCAN": 0.08, "PBEsol": 0.074}, "spin_in_its_sphere_in_HSE06": {"s": 0.011, "p": 0.019}, "isotropic_a_MHz": {"HSE06": 1118, "DD-PBE0": 1113, "r²SCAN": 1092, "PBEsol": 1077}, "core's_part_of_a_in_HSE06_MHz": -12.7, "axial_b_MHz": {"HSE06": 54.0, "DD-PBE0": 56.6, "r²SCAN": 52.9, "PBEsol": 43.0}, "principal_values_in_HSE06_MHz": [1227, 1067, 1062], "axis_of_b_in_HSE06": "-0.06 0.73 0.68"}, {"nucleus": "²⁵Mg", "count": 1, "role": "the defect's own", "place_Å": "0.17 0.89 -0.56", "from_the_nearest_atom_with_the_most_spin_Å": 3.23, "neighbours": "5 O at 1.97 to 2.16 Å and 1 F at 2.14 Å", "spin_on_each_atom": {"HSE06": 0.024, "DD-PBE0": 0.024, "r²SCAN": 0.021, "PBEsol": 0.022}, "spin_in_its_sphere_in_HSE06": {"s": 0.001, "p": 0.001, "d": 0.001}, "isotropic_a_MHz": {"HSE06": -3.49, "DD-PBE0": -3.1, "r²SCAN": -3.01, "PBEsol": -4.95}, "axial_b_MHz": {"HSE06": -0.44, "DD-PBE0": -0.45, "r²SCAN": -0.39, "PBEsol": -0.36}, "principal_values_in_HSE06_MHz": [-4.37, -3.07, -3.03], "axis_of_b_in_HSE06": "-0.15 -0.30 0.94", "quadrupole_coupling_eQVzz/h_MHz": {"HSE06": 11.1, "DD-PBE0": 11.1, "r²SCAN": 11.3, "PBEsol": 10.8}, "η_in_HSE06": 0.47}, {"nucleus": "²⁷Al", "count": 1, "role": "the one with the most spin in HSE06", "place_Å": "0.21 -0.47 2.36", "neighbours": "3 O at 1.77 to 1.80 Å and 1 F at 1.89 Å", "spin_on_each_atom": {"HSE06": 0.311, "DD-PBE0": 0.32, "r²SCAN": 0.303, "PBEsol": 0.254}, "spin_in_its_sphere_in_HSE06": {"s": 0.064, "p": 0.06, "d": 0.017}, "isotropic_a_MHz": {"HSE06": 609, "DD-PBE0": 615, "r²SCAN": 583, "PBEsol": 539}, "axial_b_MHz": {"HSE06": 26.5, "DD-PBE0": 27.6, "r²SCAN": 25.9, "PBEsol": 20.5}, "principal_values_in_HSE06_MHz": [662, 583, 582], "axis_of_b_in_HSE06": "-0.57 0.67 -0.48", "quadrupole_coupling_eQVzz/h_MHz": {"HSE06": 10.2, "DD-PBE0": 10.5, "r²SCAN": 9.99, "PBEsol": 9.2}, "η_in_HSE06": 0.6}, {"nucleus": "²⁷Al", "count": 1, "place_Å": "0.20 2.16 2.25", "from_the_nearest_atom_with_the_most_spin_Å": 2.63, "neighbours": "4 O at 1.74 to 1.84 Å", "spin_on_each_atom": {"HSE06": 0.174, "DD-PBE0": 0.179, "r²SCAN": 0.17, "PBEsol": 0.141}, "spin_in_its_sphere_in_HSE06": {"s": 0.017, "p": 0.027, "d": 0.015}, "isotropic_a_MHz": {"HSE06": 161, "DD-PBE0": 160, "r²SCAN": 160, "PBEsol": 153}, "axial_b_MHz": {"HSE06": 13.7, "DD-PBE0": 14.2, "r²SCAN": 13.4, "PBEsol": 10.6}, "principal_values_in_HSE06_MHz": [188, 147, 147], "axis_of_b_in_HSE06": "0.49 0.86 0.15", "quadrupole_coupling_eQVzz/h_MHz": {"HSE06": -7.41, "DD-PBE0": -7.39, "r²SCAN": -7.08, "PBEsol": -7.69}, "η_in_HSE06": 0.5}, {"nucleus": "¹⁷O", "count": 1, "place_Å": "1.36 0.85 2.67", "from_the_nearest_atom_with_the_most_spin_Å": 1.77, "neighbours": "3 Al at 1.77 to 1.80 Å", "spin_on_each_atom": {"HSE06": 0.09, "DD-PBE0": 0.092, "r²SCAN": 0.089, "PBEsol": 0.076}, "spin_in_its_sphere_in_HSE06": {"s": 0.017, "p": 0.051}, "isotropic_a_MHz": {"HSE06": -162, "DD-PBE0": -164, "r²SCAN": -162, "PBEsol": -142}, "core's_part_of_a_in_HSE06_MHz": 6.51, "axial_b_MHz": {"HSE06": -11.9, "DD-PBE0": -12.3, "r²SCAN": -11.9, "PBEsol": -9.62}, "principal_values_in_HSE06_MHz": [-185, -151, -149], "axis_of_b_in_HSE06": "0.86 0.13 0.49", "quadrupole_coupling_eQVzz/h_MHz": {"HSE06": 2.93, "DD-PBE0": 2.9, "r²SCAN": 2.81, "PBEsol": 2.95}, "η_in_HSE06": 0.33}, {"nucleus": "¹⁷O", "count": 1, "place_Å": "-1.07 -0.66 3.62", "from_the_nearest_atom_with_the_most_spin_Å": 1.8, "neighbours": "4 Al at 1.80 to 1.98 Å", "spin_on_each_atom": {"HSE06": 0.047, "DD-PBE0": 0.048, "r²SCAN": 0.045, "PBEsol": 0.041}, "spin_in_its_sphere_in_HSE06": {"s": 0.008, "p": 0.022}, "isotropic_a_MHz": {"HSE06": -78.7, "DD-PBE0": -77.7, "r²SCAN": -78.5, "PBEsol": -77.6}, "core's_part_of_a_in_HSE06_MHz": 2.56, "axial_b_MHz": {"HSE06": -5.21, "DD-PBE0": -5.4, "r²SCAN": -5.18, "PBEsol": -4.25}, "principal_values_in_HSE06_MHz": [-89.1, -73.8, -73.2], "axis_of_b_in_HSE06": "-0.36 -0.47 0.80", "quadrupole_coupling_eQVzz/h_MHz": {"HSE06": -0.44, "DD-PBE0": -0.41, "r²SCAN": -0.43, "PBEsol": -0.6}, "η_in_HSE06": 0.82}, {"nucleus": "¹⁷O", "count": 1, "place_Å": "-0.22 2.47 0.59", "from_the_nearest_atom_with_the_most_spin_Å": 3.46, "neighbours": "2 Al at 1.74 to 1.79 Å and 1 Mg at 1.99 Å", "spin_on_each_atom": {"HSE06": 0.054, "DD-PBE0": 0.056, "r²SCAN": 0.054, "PBEsol": 0.047}, "spin_in_its_sphere_in_HSE06": {"s": 0.008, "p": 0.025}, "isotropic_a_MHz": {"HSE06": -76.8, "DD-PBE0": -77.1, "r²SCAN": -79.0, "PBEsol": -72.5}, "core's_part_of_a_in_HSE06_MHz": 2.97, "axial_b_MHz": {"HSE06": -5.58, "DD-PBE0": -5.81, "r²SCAN": -5.8, "PBEsol": -4.55}, "principal_values_in_HSE06_MHz": [-88.0, -71.5, -71.1], "axis_of_b_in_HSE06": "0.09 0.86 -0.51", "quadrupole_coupling_eQVzz/h_MHz": {"HSE06": -2.09, "DD-PBE0": -2.07, "r²SCAN": -1.98, "PBEsol": -2.11}, "η_in_HSE06": 0.52}, {"nucleus": "²⁷Al", "count": 1, "place_Å": "3.12 0.83 2.90", "from_the_nearest_atom_with_the_most_spin_Å": 3.23, "neighbours": "6 O at 1.78 to 2.04 Å", "spin_on_each_atom": {"HSE06": 0.014, "DD-PBE0": 0.013, "r²SCAN": 0.014, "PBEsol": 0.014}, "spin_in_its_sphere_in_HSE06": {"s": 0.008, "p": 0.005, "d": 0.002}, "isotropic_a_MHz": {"HSE06": 75.5, "DD-PBE0": 70.7, "r²SCAN": 79.0, "PBEsol": 84.1}, "axial_b_MHz": {"HSE06": 2.69, "DD-PBE0": 2.76, "r²SCAN": 2.63, "PBEsol": 2.1}, "principal_values_in_HSE06_MHz": [80.9, 72.8, 72.8], "axis_of_b_in_HSE06": "1.00 -0.03 -0.06", "quadrupole_coupling_eQVzz/h_MHz": {"HSE06": -8.48, "DD-PBE0": -8.65, "r²SCAN": -8.12, "PBEsol": -7.68}, "η_in_HSE06": 0.56}], "agreement_between_methods": {"about": "Each is against HSE06. The overlap is 1 − Σ|s − s′|/Σ(|s| + |s′|) over all atoms, and is 1 where their spins are the same. The counts and the mean are over the shells above that have a principal value of 5 MHz or more in HSE06, and the mean is of the changes' sizes, in the principal value whose axis lies nearest to that of HSE06's largest.", "DD-PBE0": {"overlap_of_the_atoms'_spins": 0.98, "shells_with_the_same_sign_of_a": "7 of 7", "same_strongest_shell": true, "mean_change_in_the_largest_principal_value_percent": 1}, "r²SCAN": {"overlap_of_the_atoms'_spins": 0.98, "shells_with_the_same_sign_of_a": "7 of 7", "same_strongest_shell": true, "mean_change_in_the_largest_principal_value_percent": 2}, "PBEsol": {"overlap_of_the_atoms'_spins": 0.86, "shells_with_the_same_sign_of_a": "7 of 7", "same_strongest_shell": true, "mean_change_in_the_largest_principal_value_percent": 8}}, "host_crystal": {"space_group": "C2/m", "primitive_cell_Å": ["0.0000 2.9100 0.0000", "-1.3533 0.0000 5.4554", "5.9045 -1.4550 -0.0128"], "supercell_matrix": [[4, -1, 0], [1, -1, -2], [3, 2, 1]], "nearest_image_Å": 12.9}, "run_times": ["a rough start in PBEsol or PBEsol+U, an HSE06 relaxation, and the couplings in HSE06 and then in the three other methods, in VASP (190 atoms): 5,648 s on 16 vCPUs (Intel Xeon)."]}